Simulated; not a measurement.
{"formula": "TbRu2Ge2", "space_group": "I4/mmm", "property": "orbital make-up of the electronic states", "method": {"name": "r²SCAN, with Löwdin's projections of the states", "program": "our DFT code", "known_error": "In our tests on 61 crystals, our DFT code and VASP agreed within 0.05 eV on a centre and 1 point on a share nine times in ten, but another choice of orbitals often changes a share by 10 to 60% of itself, and typically moves a centre by 0.1 eV, or by 0.3 for an early metal's d and 0.7 for a metal's p."}, "notes": ["Our DFT code projects the states on free atoms' orbitals, made orthogonal by Löwdin's method, and our own script averages over energy, so counts and shares are approximate.", "A shell's centre is the mean energy of the middle 80% of its filled states, over all its element's atoms, and its marks are the means around their 10% and 90% points. Its count includes its share of the bonds, so a formally empty shell has one too.", "Energies are from the Fermi level, and states are counted down to −12 eV, or −17 for Tb 5d, Ge 4s and Ge 4p. A shell may have gaps between its marks, so its centre is a mean and needn't be a level. Weight in a distant band can pull a mark far out, and the centre too.", "Densities of states are of both spins, and are converged to about 5%, except beside narrow peaks and in dips. Those at the Fermi level are averaged over about 0.1 eV, so beside a steep edge they take in its tail.", "The rest of the states lies in shells that aren't named, such as most elements' outer s, or in no orbital, as between the atoms. Most metals' empty p shells aren't projected on, so their neighbours' counts and shares take in part of that weight.", "The d shell of Tb is wide enough to take in part of the neighbours' states, so its weight in the filled states and at the Fermi level can be too high.", "The remaining notes are on the crystal's structure and ground state.", "Tb is calculated as trivalent, with its 4f electrons held in the core, so their moment and levels are left out. Its PAW file is pslibrary's, regenerated with an added f projector that was set by agreement with VASP."], "structure": {"cell": {"a": 4.24, "c": 9.809}, "sites": [["Tb", "2a", 0, 0, 0], ["Ru", "4d", 0, 0.5, 0.25], ["Ge", "4e", 0, 0, 0.369]], "relaxed_in": "r²SCAN", "starting_structure": "a measured one from the Crystallography Open Database"}, "values": {"filled_shells": {"Tb 5d": {"electrons_per_atom": 1.9, "centre_eV": -2.66, "lower_mark_eV": -7.6, "upper_mark_eV": -0.4}, "Ru 4d": {"electrons_per_atom": 7.5, "centre_eV": -2.24, "lower_mark_eV": -4.7, "upper_mark_eV": -0.6}, "Ge 4s": {"electrons_per_atom": 1.3, "centre_eV": -9.34, "lower_mark_eV": -10.7, "upper_mark_eV": -5.4}, "Ge 4p": {"electrons_per_atom": 2.8, "centre_eV": -3.55, "lower_mark_eV": -5.9, "upper_mark_eV": -1.3}}, "states_at_the_fermi_level_per_eV_per_atom": 0.44, "mean_states_per_eV_per_atom_in_ranges_from_the_fermi_level": {"−1.5 to 0 eV": 0.92, "−0.3 to 0 eV": 0.58, "0 to 0.3 eV": 0.4, "0 to 1.5 eV": 0.37}, "shares_at_the_fermi_level_percent": {"Ru 4d": 52, "Tb 5d": 23, "Ge 4p": 15, "Ge 4s": 3, "the rest": 7}, "states_at_the_fermi_level_per_eV_per_atom_of_its_element": {"Tb 5d": 0.51, "Ru 4d": 0.57, "Ge 4s": 0.028, "Ge 4p": 0.16}}, "ground_state": {"method": "r²SCAN", "program": "our DFT code", "energy_above_hull_meV_per_atom": 0, "magnetic_order_without_4f_moments": "none"}, "notes_on_the_results": {"notes": ["Within 1.5 eV of the Fermi level the density of states, per eV and atom and averaged over about 0.1 eV, is highest (1.22) at −1.35 eV. It stays above half of that from −2.28 to −0.53 eV, which reaches beyond those 1.5 eV. Within 1.5 eV of the Fermi level it is lowest (0.29) at +0.80 eV."]}, "run_times": {"this_property": ["Our DFT code, r²SCAN single point with density of states (5 atoms, 9×9×9 k-mesh, 17×17×17 k-mesh for the density of states): 34 s on 4 vCPUs (AMD EPYC)."]}}